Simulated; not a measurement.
{"formula": "NbC", "space_group": "Fm-3m", "property": "the optical frequencies, with the atoms that move in each", "method": {"name": "lattice dynamics at Γ, starting from the crystal as relaxed in PBE", "program": "our DFT code", "run_in": "PBE", "as_run": ["Our DFT code calculated the vibrations at Γ by perturbation theory in PBE, for the relaxed crystal."], "in_general": "The harmonic frequencies at the zone centre of the primitive cell are calculated in the ground state's own method and magnetic order, for a metal or an insulator. They leave out the longitudinal shift, anharmonicity and the rest of the zone, so they can't show that a crystal is stable. Against 15 or more crystals' measurements, r²SCAN's and HSE06's highest frequency was typically 2 or 3% off, more if soft. Our DFT code gives the force constants, or VASP the forces on displaced atoms, from which our own scripts take them. The scripts impose the crystal's symmetry and the acoustic sum rule, and find the modes."}, "notes": ["Our DFT code calculated the vibrations at Γ by perturbation theory in PBE, for the relaxed crystal."], "structure": {"cell": {"a": 4.485}, "sites": [["Nb", "4a", 0, 0, 0], ["C", "4b", 0.5, 0.5, 0.5]], "relaxed_in": "PBE", "starting_structure": "a measured one from the Crystallography Open Database"}, "values": {"lowest_optical_vibration_at_Γ_in_cm⁻¹": 517, "highest_vibration_at_Γ_without_the_longitudinal_shift_in_cm⁻¹": 517}, "notes_on_the_results": {"notes": ["Optical vibrations at Γ in cm⁻¹: 517 (×3). Its kinetic energy is 89% C and 11% Nb.", "Each element's frequency in cm⁻¹, if one of its atoms moved in every primitive cell, all in step, with the other atoms held, as a root mean square over sites and directions: Nb 175 and C 486. That leaves out the forces between an atom and its own copies, the nearest 3.2 Å away, so an atom that moved alone could be far faster. The root mean square of all the frequencies at Γ, with the three acoustic ones as zero, is 365 cm⁻¹."]}, "run_times": {"this_calculation": ["Our DFT code, PBE DFPT Γ-point phonons with their ground state (2 atoms, 21×21×21 k-mesh): 48 s on 4 vCPUs (Intel Xeon)."]}}